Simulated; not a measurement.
{"formula": "CsMnP4O12", "space_group": "P2_1", "property": "band gap", "method": {"name": "HSE06, without phonons or spin–orbit coupling", "program": "dft", "known_error": "In our tests on 44 magnetic insulators of 3d metals, HSE06 missed the measured gap, mostly an edge of absorption, by 0.7 eV on average, and was usually too wide."}, "notes": ["The least direct gap is taken within one spin.", "Excitations within a partly filled d shell can absorb light far below this gap.", "Coordinates of k are in the reciprocal axes of the conventional cell.", "The remaining notes are on the crystal's structure and ground state.", "r²SCAN+U can choose the wrong magnetic order, or give one to a crystal that really has none."], "caution": "The crystal's structure or ground state is in some doubt; see the notes after the results.", "structure": {"cell": {"a": 5.242, "b": 13.626, "c": 7.447, "beta": 102.32}, "sites": [["Cs", "2a", 0.1137, -0.0011, 0.3323], ["Mn", "2a", 0.0021, 0.2653, 0.0141], ["P", "2a", 0.2896, 0.6796, 0.3617], ["P", "2a", 0.3654, 0.3213, 0.4037], ["P", "2a", 0.4964, 0.9052, 0.9277], ["P", "2a", 0.5004, 0.6254, 0.0532], ["O", "2a", 0.1268, 0.2807, 0.2739], ["O", "2a", 0.135, 0.7602, 0.2456], ["O", "2a", 0.1594, 0.5904, 0.404], ["O", "2a", 0.2387, 0.897, 0.9769], ["O", "2a", 0.2467, 0.1327, 0.0038], ["O", "2a", 0.2736, 0.6817, 0.9394], ["O", "2a", 0.284, 0.3433, 0.9666], ["O", "2a", 0.337, 0.3757, 0.5675], ["O", "2a", 0.3967, 0.5147, 0.0425], ["O", "2a", 0.4431, 0.7283, 0.5477], ["O", "2a", 0.4684, 0.153, 0.7362], ["O", "2a", 0.4702, 0.8871, 0.7134]], "relaxed_in": "r²SCAN+U (U = 1.7 eV on Mn)", "starting_structure": "a measured one from the Crystallography Open Database"}, "values": {"band_gap_eV": 3.58, "gap_type": "indirect, but nearly direct", "valence_top_at": "zone-boundary point k = (0, 0, 0.5)", "conduction_bottom_at": "zone-boundary point k = (0.5, 0, −0.5)", "least_direct_gap_eV": 3.59, "least_direct_gap_at": "zone-boundary point k = (0.5, 0, −0.5)", "sizes_of_the_largest_moments_within_atomic_spheres_μB": {"Mn": 3.35}}, "ground_state": {"method": "r²SCAN+U", "program": "dft", "energy_above_hull_meV_per_atom": 0, "band_gap_eV": 1.93, "magnetic_order": "ferromagnetic", "kind_of_order_is_decided_in_this_method": false}, "notes_on_the_results": {"notes": ["Both edges belong to the majority spin.", "The remaining notes are on the crystal's structure and ground state.", "The magnetic order is undecided, since the lowest states are too close to rank with confidence."]}, "run_times": {"this_property": ["HSE06 single point with band energies (36 atoms, 16 k-points, bands at 6 k-points, spin-polarised): 2.4 min on 32 vCPUs (AMD EPYC)."]}}